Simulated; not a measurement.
{"formula": "Ni3PdSi4", "space_group": "P2_1/m", "property": "vacancy", "of": {"defect": "Pd vacancy", "ends_as": "Ni on Pd's site beside a vacancy of Ni", "charge": 0}, "method": {"name": "r²SCAN supercell, relaxed in a fixed cell", "program": "dft", "known_error": "In 25 pure metals the vacancy's energy was 0.3 eV from the measured one on average and up to 1.1 eV off; no alloy or metallic compound was checked, and of magnetic compounds only two oxides, whose O vacancies were 0.3 and 0.9 eV too high."}, "notes": ["It is in a supercell of 96 atoms that repeats every 10.5 Å.", "In the compound the chemical potential of Pd is at most its element's, and wherever it is lower, the vacancy costs less by as much."], "structure": {"cell": {"a": 5.247, "b": 3.362, "c": 11.474, "beta": 90.28}, "sites": [["Ni", "2e", 0.0026, 0.25, 0.3509], ["Ni", "2e", 0.5063, 0.25, 0.4103], ["Ni", "2e", 0.5079, 0.25, 0.9006], ["Pd", "2e", 0.0063, 0.25, 0.8412], ["Si", "2e", 0.1786, 0.25, 0.5395], ["Si", "2e", 0.2023, 0.25, 0.0392], ["Si", "2e", 0.6615, 0.25, 0.2203], ["Si", "2e", 0.6766, 0.25, 0.6979]], "relaxed_in": "r²SCAN", "starting_structure": "an ordered model of a disordered alloy, made by putting other elements into a structure from the Materials Project or the Crystallography Open Database and relaxing it with the learned potential PET-OMat"}, "values": {"formation_energy_with_its_atom_put_in_its_element_eV": 1.93, "the_same_with_no_atom_moved_eV": 2.69, "element_as": "fcc Pd (space group Fm-3m, ferromagnetic in r²SCAN, unlike the real metal; the moments lower that metal by about 10 meV per Pd atom)", "change_of_net_moment_muB": 0.0}, "ground_state": {"method": "r²SCAN", "program": "dft", "energy_above_hull_meV_per_atom": 32, "magnetic_order": "none"}, "notes_on_the_results": {"notes": ["Relaxing moves the nearest atoms: 6 Si by 0.10 Å inwards on average; 4 Ni by 0.02 to 2.68 Å inwards. One Ni atom moves into the empty site and leaves its own, so the defect is an antisite beside a vacancy of Ni. The distances that shorten by 0.4 Å or more, to under 3.6 Å, are 1 Ni–Si from 3.97 to 2.34 Å, 2 Ni–Si from 4.88 to 2.46 Å, 1 Ni–Ni from 5.25 to 2.69 Å, 2 Ni–Ni from 4.22 to 2.75 Å and 2 Ni–Pd from 4.32 to 3.36 Å.", "A learned potential (PET-OMat) gave DFT its first guess, and found no other low minimum by pushing the atoms around this vacancy. The potential also relaxed nearby atoms of other elements into the empty site. Only its lowest result was a further starting structure for DFT, with one Ni moved in from 2.7 Å away. That led to the lowest form. A form with the site still empty could persist behind a barrier, which wasn't calculated. Such a search can miss a still lower form. Also relaxed: the same site from its first guess, 0.26 eV higher (its largest move is Si's 0.26 Å)."]}, "run_times": {"this_property": ["The learned potential PET-OMat, relaxations of a supercell with a vacancy (95 atoms, 1 defect position): 47 s on 16 vCPUs (AMD EPYC).", "r²SCAN relaxation in a fixed cell, 3 runs (3×3×3 k-mesh, 5 steps): from 2.4 min (95 atoms) to 7.4 min (96 atoms) on 16 vCPUs, summing to 13 min.", "r²SCAN single point, 8 runs: from 19 s (16 atoms, 720 k-points) to 8.3 min (95 atoms, 3×3×3 k-mesh, spin-polarised) on 16 vCPUs, summing to 38 min.", "r²SCAN single point (16 atoms, 162 k-points): 21 s on 4 vCPUs (AMD EPYC).", "Together these used 14 vCPU-hours.", "Its runs, timed or not, include those on the perfect crystal, but not any shared ones behind its element's energy.", "Besides those, the learned potential PET-OMat, relaxations with an atom of another element moved into the empty site: 23 min on 16 vCPUs (AMD EPYC), for 64 vacancies at once."]}}